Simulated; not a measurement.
{"formula": "Cs2TlGaF6", "space_group": "Fm-3m", "property": "relaxed structure and formation energy", "method": {"name": "r²SCAN", "program": "our DFT code", "known_error": "On oxides and halides in our tests, it missed measured formation enthalpies by 0.07 eV per atom and volumes by 1% on average. Its competing phases and elements may have used any of our builds. Put on one zero, their energies agreed within 0.13 meV per atom in nine of ten, but about one magnetic run in fifty ended in another state."}, "notes": ["A learned potential took the relaxation's first steps, and DFT finished it. No distortion of lower symmetry was looked for, except any that an order of spins or orbitals brings, so the crystal may be unstable against one.", "The values with spin–orbit coupling rest on a further run, with no atom moved. All the others leave it out. In our tests on six compounds, our DFT code and VASP differed by 0.01 eV per atom on average in the coupling's effect on the formation energy.", "The hull is built from a list of measured and predicted phases of these elements, in the same method. Most of those were relaxed by a learned potential and then loosely by DFT, which in a few left the potential's cell as it was.", "Without spin–orbit coupling, which lowers free atoms of Tl, Pb, Bi and Po, the cohesive energy is too high.", "The formation energy is relative to bcc Cs, hcp Tl, α-Ga and F₂ molecules.", "Our list of phases has no other structure of this formula, so none was compared.", "The relaxed crystal is itself among the listed phases, one from the Materials Project.", "Without spin–orbit coupling, the gap in r²SCAN of a halide of Tl or Pb is typically about 10% too narrow.", "With spin–orbit coupling a gap in r²SCAN is usually too narrow, so it needn't be nearer the real one than the gap without."], "values": {"formation_energy_eV_per_atom": -2.842, "energy_above_hull_meV_per_atom": 0, "cohesive_energy_eV_per_atom": 4.0, "band_gap_eV": 5.43, "gap_is_direct": false, "least_direct_gap_eV": 5.93, "density_g_per_cm3": 5.65, "volume_Å3_per_atom": 19.21, "magnetic_order": "none", "formation_energy_with_spin_orbit_eV_per_atom": -2.822, "band_gap_with_spin_orbit_eV": 4.99, "least_direct_gap_with_spin_orbit_eV": 5.43, "dimensions_of_bonding": 3, "is_polar": false, "nearest_neighbours_Å": {"Ga–F": 1.9, "Tl–F": 2.68, "Cs–F": 3.26}, "neighbours": {"Cs": "12 F at 3.26 Å [distorted CsF₁₂ cuboctahedron]", "Tl": "6 F at 2.68 Å [TlF₆ octahedron]", "Ga": "6 F at 1.90 Å [GaF₆ octahedron]", "F": "1 Ga at 1.90 Å, 1 Tl at 2.68 Å (Ga–F–Tl 180°) and 4 Cs at 3.26 Å"}, "shortest_distances_of_other_pairs_Å": {"Cs–Tl": 3.97, "Cs–Ga": 3.97}, "lowest_mixture_of_other_formulas": [{"formula": "Cs3GaF6", "space_group": "I4/m", "share_of_atoms": 0.667, "formation_energy_eV_per_atom": -3.05, "structure_is_by_analogy": true}, {"formula": "Tl3GaF6", "space_group": "C2/c", "share_of_atoms": 0.333, "formation_energy_eV_per_atom": -2.367, "structure_is_from": "our own calculations"}], "energy_above_that_mixture_meV_per_atom": -20}, "structure": {"cell": {"a": 9.159}, "sites": [["Cs", "8c", 0.25, 0.25, 0.25], ["Tl", "4a", 0, 0, 0], ["Ga", "4b", 0.5, 0.5, 0.5], ["F", "24e", 0.2922, 0, 0]], "relaxed_in": "r²SCAN", "before_relaxation": {"source": "a calculated one from the Materials Project", "space_group": "Fm-3m", "cell": {"a": 9.332}, "sites": [["Cs", "8c", 0.25, 0.25, 0.25], ["Tl", "4a", 0, 0, 0], ["Ga", "4b", 0.5, 0.5, 0.5], ["F", "24e", 0.292, 0, 0]]}}, "notes_on_the_results": {"notes": ["Through its 6 F, Tl shares corners with 6 Ga. Through its 6 F, Ga shares corners with 6 Tl. That count leaves out Cs.", "No moments survive from a start with parallel spins.", "The band gap is indirect, from X to L. The least direct gap lies at a point near k = (0.76, 0, 0). Here k is in the reciprocal axes of the conventional cell."]}, "run_times": {"relaxation_and_ground_state": ["Our DFT code, r²SCAN single point, 3 runs (10 atoms): from 6 s (6×6×6 k-mesh) to 12 s (4×4×4 k-mesh, spin-polarised) on 4 vCPUs (Intel Xeon), summing to 25 s.", "Our DFT code, r²SCAN relaxation (10 atoms, 4×4×4 k-mesh, 5 steps): 8 s on 4 vCPUs (Intel Xeon).", "Our DFT code, r²SCAN single point with band energies, 2 runs (10 atoms, 4×4×4 k-mesh): 5 s (bands at 38 k-points) and 6 s (bands at 32 k-points) on 4 vCPUs.", "Our DFT code, r²SCAN+SOC single point with band energies (10 atoms, 3×3×3 k-mesh, bands at 11 k-points): 14 s on 4 vCPUs (Intel Xeon).", "Our DFT code, r²SCAN+SOC single point with band energies (10 atoms, 3×3×3 k-mesh, with a search for the band edges over many further k-points): 4 s on 16 vCPUs (AMD EPYC).", "Together these used 4.9 vCPU-minutes."]}}